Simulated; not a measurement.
{"formula": "Ag4Zn2F9", "space_group": "C2/c", "property": "band gap", "method": {"name": "HSE06, without phonons or spin–orbit coupling", "program": "dft", "known_error": "In our tests HSE06 and r²SCAN disagreed on which magnets are half-metals, as on Co₂MnSi and Co₂FeSi, and we have no test of one spin's gap against measurement."}, "notes": ["HSE06 exaggerates a metal's splitting of the spins, and can make a half-metal of one that really has no such gap, or no moments.", "The calculation keeps the crystal's symmetry, so it could miss a gap that needs orbitals or charges to order, or atoms to pair.", "The remaining notes are on the crystal's structure and ground state.", "Without a U, r²SCAN can turn an insulating oxide or halide with moments into a metal.", "r²SCAN can give a metal moments that are too large, or that the real one lacks, and can choose the wrong order."], "caution": "The crystal's structure or ground state is in some doubt; see the notes after the results.", "values": {"band_gap_eV": 0.0, "gap_of_one_spin_eV": 3.51, "sizes_of_the_largest_moments_within_atomic_spheres_μB": {"Ag": 0.18}}, "structure": {"cell": {"a": 10.022, "b": 5.727, "c": 14.842, "beta": 94.99}, "sites": [["Ag", "8f", 0.1646, 0.0158, 0.1905], ["Ag", "8f", 0.174, 0.0273, 0.4822], ["Zn", "8f", 0.0045, 0.4898, 0.8499], ["F", "4e", 0, 0.7638, 0.25], ["F", "8f", -0.0016, 0.1935, 0.4055], ["F", "8f", 0.1325, 0.3718, 0.2556], ["F", "8f", 0.1428, 0.3259, 0.5989], ["F", "8f", 0.1618, 0.3605, 0.9221]], "relaxed_in": "r²SCAN", "starting_structure": "a calculated one from the Alexandria database"}, "ground_state": {"method": "r²SCAN", "program": "dft", "energy_above_hull_meV_per_atom": 50, "band_gap_eV": 0.0, "magnetic_order": "ferromagnetic", "kind_of_order_is_decided_in_this_method": false}, "notes_on_the_results": {"notes": ["It is a half-metal in HSE06: the majority spin has a gap of 3.51 eV, with the Fermi level about 0.8 eV above the gap's lower edge.", "In r²SCAN it is a half-metal too.", "The remaining notes are on the crystal's structure and ground state.", "The magnetic order is undecided, since the lowest states are too close to rank with confidence.", "The ground state's Fermi level lies about 0.1 eV below a gap of about 1.6 eV, with 2 holes between them for every 30 atoms."]}, "run_times": {"this_property": ["HSE06 single point with band energies (30 atoms, 50 k-points, bands at 10 k-points, spin-polarised): 2.3 min on 32 vCPUs (AMD EPYC).", "PBEsol+U single point (30 atoms, 9 k-points, spin-polarised): 18 s on 4 vCPUs (AMD EPYC).", "HSE06 single point (30 atoms, 50 k-points, spin-polarised): 96 s on 32 vCPUs (AMD EPYC).", "Together these used 2.1 vCPU-hours."]}}